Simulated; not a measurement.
{"property": "adsorption energy", "adsorbate": "SiH2I2", "adsorbate_name": "diiodosilane", "adsorbate_formula": "H2I2Si", "surface": "bare Cu(111)", "series": ["Adsorption of the disubstituted silanes, SiH2X2, on bare Cu(111), changing the group X", "Adsorption of SiH2I2 on the close-packed faces of bare metals, changing the metal", "Adsorption of SiH2I2 on the metals, nitrides and oxides that meet in selective deposition, changing the surface"], "definition": "The energy of the slab with one adsorbate, less those of the relaxed clean slab and the free adsorbate, so that a negative one means binding. It has no zero-point, thermal or spin–orbit term.", "method": "Plane-wave PAW DFT, with a dipole correction and Gaussian smearing of 0.2 eV, extrapolated to none. r²SCAN+rVV10 relaxed the slabs at a cutoff of 570 eV with a shifted 2×2 mesh, and their energies are single points with a shifted 4×4 mesh. rev-vdW-DF2 and vdW-DF2 each relaxed the lowest structure and its references again, with no search of its own (so a looser form may be lower in it) and with the slab scaled to its own lattice, at 510 eV (570 for vdW-DF2). The free adsorbate is in a box, at Γ with 0.01 eV of smearing. The DFT code's cutoffs are the middle of a smooth edge, and its single points have its search for lower electronic states. The slab's runs have no spin.", "slab": "The slab was cut from the bulk crystal, with 4 atomic layers. The lowest 2 are held at the bulk's places. Its cell has 64 Cu, and one adsorbate on one side, which is 1.14 per nm².", "search": "The learned potential PET-MAD with D3 and another learned potential proposed poses from 208 starts and 48 further moves. DFT took a few steps in 10 trials, and went on to relax 3. The search was for the whole molecule, and didn't look for its reactions, whose products may lie much lower. Starts were put in contact, so a barrier may lie between the gas and a structure here.", "known_errors": "Against 16 measured energies of NH₃ and small organic molecules on Cu, Ag, Au and Pt, r²SCAN+rVV10 failed our check. It missed them by 0.22 eV on average (31% of their mean), always binding too strongly, and changes between like cases by 0.22 eV (42%). The other methods' errors in the energies were 11% in rev-vdW-DF2, 34% in vdW-DF2 and 55% in RPBE (4 cases). None of those adsorbates had Si. Against the RPA on its own structures, on Cu, Ru, Mo and TiN, r²SCAN+rVV10 bound molecules more strongly by 0.42 eV on average (44%, in 38 cases), and atoms and radicals by 0.45 eV (12%, in 17). rev-vdW-DF2 did so by 21% and 13%. In 70 random cases, two searches that were at least as thorough as this one differed by over 0.05 eV in five (by up to 1.2 eV, or about 50%), and in a sixth only one of them found a minimum with the molecule whole. So a lower structure is missed in a few per cent or more. In 25 cases, 1.3 to 2 times the area moved the energy by 0.02 eV on average (1%), and 0.19 at most. On ten metallic faces two more held layers moved CO's and O's energies by 0.06 eV on average (2%), and by 0.13 at most.", "doubts": ["Some of these results are doubtful; see the notes after them."], "adsorption_energy_eV": {"r²SCAN+rVV10": -2.56, "rev-vdW-DF2": -2.11, "vdW-DF2": null}, "why_null": {"vdW-DF2": "It didn't keep this form in that functional. It is split into H2ISi (bonded to the surface's Cu) and I (bonded to the surface's Cu). Within the adsorbate 1 I–Si bond opened."}, "agreement": "The 2 functionals agree on the sign. They span 0.45 eV, or 18% of r²SCAN+rVV10's value.", "lower_product_from_another_start": {"about": "So in r²SCAN+rVV10 the whole adsorbate is at best metastable. The barrier to this wasn't calculated and may be high, and other products may lie lower.", "binding": "It is split into H2ISi (bonded to the surface's Cu) and I (bonded to the surface's Cu). Within the adsorbate 1 I–Si bond opened.", "energy_from_the_same_zero_eV": {"r²SCAN+rVV10": -2.68, "rev-vdW-DF2": -2.17, "vdW-DF2": -1.06}}, "in_r²SCAN+rVV10": {"geometry": {"about": "A bond here is a distance within 0.4 Å of the sum of two covalent radii, or 0.3 Å with H.", "binding": "2 of its I are each bonded to 3 Cu of the surface; its Si is bonded to 2 Cu of the surface.", "bonds_to_the_surface": {"adsorbate I (which had bonds to 1 Si) to surface Cu": {"ang": [2.64, 2.65, 2.72, 2.73, 2.89, 2.94], "bond_index_ICOBI": [0.18, 0.18, 0.15, 0.15, 0.07, 0.07]}, "adsorbate Si (which had bonds to 2 H and 2 I) to surface Cu": {"ang": [2.37, 2.38], "bond_index_ICOBI": [0.28, 0.27]}}, "height_of_its_lowest_Si_over_the_outermost_Cu_ang": 2.09, "its_most_changed_bonds_free_and_adsorbed_ang": {"I–Si": [[2.435, 2.973], [2.435, 2.949]], "Si–H": [[1.475, 1.486], [1.475, 1.486]]}, "largest_move_in_the_slab_but_for_H_ang": {"Cu": 0.08}, "shortest_distance_to_its_periodic_images_ang": 4.68}, "parts_of_the_energy_eV": {"straining_the_slab": 0.08, "straining_the_adsorbate": 3.39, "between_its_periodic_images_without_the_slab": -0.04, "joining_the_two_in_those_shapes": -5.99}, "rVV10's_term_within_the_whole_eV": -0.67, "bader_charges_e": {"net_on_the_adsorbate's_atoms": -0.34, "at_its_closest_bonds_before_and_after": {"adsorbate Si (which had bonds to 2 H and 2 I)": [2.51, 1.62], "adsorbate I (which had bonds to 1 Si)": [-0.59, -0.31], "surface Cu": [-0.03, 0.05]}}, "dipole_of_the_free_adsorbate_debye": 0.78, "work_function_clean_and_covered_eV": [4.93, 4.5], "d_band_centre_of_the_clean_site_from_the_fermi_level_eV": {"Cu": -2.6}, "vibrations": {"about": "Harmonic and unscaled. The slab is fixed but for atoms bonded to the adsorbate (unless 6.5 or more times as heavy as their partner), so some modes are partly the slab's. The zero-point change is with all of it fixed. The adsorbed list has only modes with over 12% of their kinetic energy on the adsorbate, so it may lack the Cu–I stretching against the surface, in which mostly the slab's lighter atom moves. Modes against the surface are rough, and those under 100 cm⁻¹ aren't listed.", "free_per_cm": [2261, 2242, 929, 792, 664, 497, 395, 326], "adsorbed_per_cm": [2189, 2175, 899, 675, 620, 388, 294, 202, 193, 125], "change_of_zero_point_energy_on_adsorption_eV": -0.03}, "other_relaxed_structures": [{"binding": "2 of its I are each bonded to 3 Cu of the surface; its Si is bonded to 3 Cu of the surface.", "closest_bonds": ["adsorbate I (which had bonds to 1 Si) to surface Cu, 2.63 Å", "adsorbate I (which had bonds to 1 Si) to surface Cu, 2.64 Å"], "energy_from_the_same_zero_eV": -2.52}], "structure": {"about": "In Å, from the slab's nearest atom, with z along the outward normal.", "cell_ang": [[10.07, 0.0, 0.0], [-5.035, 8.721, 0.0], [0.0, 0.0, 27.0]], "adsorbate": ["Si -1.21 -0.03 2.04", "H -0.93 1.12 2.93", "H -1.47 -1.20 2.92", "I 1.64 -0.83 2.29", "I -4.04 0.78 2.29"], "nearest_atoms_of_the_slab": ["Cu 0.00 0.00 0.00", "Cu -2.45 -0.02 0.01", "Cu 2.56 0.02 -0.04", "Cu -5.00 -0.03 -0.04", "Cu 1.30 -2.22 -0.02", "Cu -3.75 2.20 -0.02", "Cu -1.24 -2.21 -0.06", "Cu -1.20 2.20 -0.06", "Cu 3.82 -2.22 -0.09", "Cu -6.28 2.20 -0.09", "Cu -3.75 -2.22 -0.08", "Cu 1.30 2.20 -0.08"]}}, "as_the_other_functionals_relaxed_it": {"rev-vdW-DF2": {"lattice_longer_by_percent": 1.3, "binding": "Its Si is bonded to 2 Cu of the surface; 2 of its I are each bonded to 3 Cu of the surface.", "bond_from_its_Si_to_Cu_ang": 2.39}}, "orbital_levels_from_the_vacuum_eV": {"about": "An empty level within 1.2 eV of the vacuum is left out.", "r²SCAN+rVV10": {"free_adsorbate": {"highest_filled": -6.93, "lowest_empty": -2.03}}}, "notes_on_the_results": {"doubts": ["It counts as whole, but has 2 I–Si bonds stretched by over 18%, and so has gone part of the way to a reaction."]}, "runs_below": "They are those on the slab with its adsorbate, and any that ran out of memory. The references' had like inputs, and are left out with their warnings. The first steps were stopped after six on purpose, which the DFT code can call a failure.", "run_times": ["relaxations with a learned potential, and not DFT (69 atoms): 5 s on one shared H100.", "search for poses with the learned potential PET-MAD-S 1.6.0 and D3 (69 atoms): 665 s on 16 vCPUs (AMD EPYC).", "r²SCAN+rVV10 first steps from several poses in the DFT code, 3 runs (69 atoms): 441 to 662 s each on 8 vCPUs (AMD EPYC).", "r²SCAN+rVV10 relaxation, 2 runs (69 atoms): 148 to 333 s each on 8 vCPUs (AMD EPYC).", "r²SCAN+rVV10 forces at displaced structures, for vibrations, in the DFT code, 2 runs (69 atoms): 3,099 to 4,777 s each on 8 vCPUs (AMD EPYC).", "r²SCAN+rVV10 single point, 4 runs (69 atoms): 259 to 644 s each on 16 vCPUs (AMD EPYC, Intel Xeon).", "rev-vdW-DF2 relaxation, 2 runs (69 atoms): 82 to 148 s each on 8 vCPUs (AMD EPYC).", "rev-vdW-DF2 single point, 2 runs (69 atoms): 88 to 90 s each on 16 vCPUs (AMD EPYC).", "vdW-DF2 relaxation, 2 runs (69 atoms): 302 to 679 s each on 8 vCPUs (AMD EPYC).", "vdW-DF2 single point, 2 runs (69 atoms): 88 to 96 s each on 16 vCPUs (AMD EPYC)."]}